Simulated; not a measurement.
{"fragment": "SiHCl3", "formula": "SiHCl3", "covered_by": "CO*, 6 in the cell, or 5.7 a nm²", "face": "δ-Ni₂Si(100)", "about": "Part of a network of reactions for the thermal atomic layer deposition of Ni2Si on itself. The slab was cut from the crystal at rev-vdW-DF2's lattice (a = 5.016, b = 3.715, c = 7.040 Å), and is 6.9 Å thick, with its lowest 44% of atoms held and Ni outermost. In rev-vdW-DF2 it had the lowest surface energy, by only 1 to 3%, of 57 endings of 9 low-index faces that aren't polar, each in its smallest cell, at chemical potentials midway between those of the film's equilibria with its two neighbouring solids. In rev-vdW-DF2's tests of this slab with Cl, CO and an adatom, a finer k-mesh than the energies' moved an energy of adsorption by up to 0.007 eV (0.5%), a wider cell (where the site was the same) by 0.009 eV (0.7%), and more held layers by 0.07 eV (5.0%), where the percentages are of those energies' mean size. The film is taken to be this form of the crystal, though it may grow in another, or be amorphous.", "method": "Plane-wave PAW DFT in our DFT code. rev-vdW-DF2 made the structures and vibrations, from starts that learned potentials proposed, and r²SCAN+rVV10, optB88-vdW and RPBE are single points on those structures. optB88-vdW is close kin to rev-vdW-DF2, so their agreement shows little. RPBE has no dispersion, so it binds large fragments too weakly, to the slab and to each other. A star marks what is adsorbed. Energies are electronic, with no zero-point energy unless they say so. PET-MAD ran with D3 dispersion. The slab is Ni48Si24, with its lowest 32 atoms held, in a cell of 1.05 nm² by 25 Å, with a dipole correction. Its k-mesh is 2×2 shifted for structures and 3×3 for energies, which are extrapolated from a Gaussian smearing of 0.2 eV. Each energy had a search for lower electronic states. rev-vdW-DF2's also tested for a magnet, and the other methods have spin only where it found one. In a bond or a structure the slab's atoms are marked (s) and the layer's (l), and z is from the slab's highest atom under the layer alone. Atoms count as bonded within 1.22 times the sum of their covalent radii plus 0.1 Å, and hollows of different stacking aren't told apart. Wavenumbers are with the slab held still, so by the reduced mass the stretch of a bond to one of its atoms is too low, by up to about half where that atom is much the lighter. The layer is held still too, so the stretch of a heavy atom's bond to one of its light atoms can be several times too low. The layer's copies are spectators, and whatever the equation names is added to them. Every structure has that same count, which stay whole on the slab but are arranged anew, and its energy is taken against the layer alone, as its own search arranged it, which needn't be the lowest way. What is added can squeeze the spectators into the rest of a small cell, which can cost more than on a wide face at this coverage. Only a metal atom that is added, bare or in a complex, may bond to spectators, and not if one of its ligands is their like. Any other bond to one counts as another species, and so as another step. Whether such a layer would form, or last at a process's temperature, isn't tested here.", "the_layer_alone_in_rev-vdW-DF2": {"copies_by_their_bonds": {"C to 1 Ni": 6}}, "known_errors": ["Against 9 binding energies of H, O and small molecules on Ru, Rh and Ir, derived from measurements, the mean absolute error was 0.33 eV (29% of the mean size) in rev-vdW-DF2, 0.49 (43%) in r²SCAN+rVV10, 0.33 (29%) in optB88-vdW and 0.29 (25%) in RPBE. In rev-vdW-DF2, all of them were too strong. RPBE's error is mostly that of NH₃ and two alkanes, which it binds too weakly or not at all. In rev-vdW-DF2, 7 differences between them of over 0.2 eV (0.61 on average) were 25% off, and 100% had the right sign. So rev-vdW-DF2 missed our pass mark (0.2 eV and 25%, with differences under 50% off and 85% right in sign). Trends between faces are barely tested. No measured case had a halogen, a precursor or a large ligand, or was on Mo or a compound.", "That check is of clean faces. Among spectators only two values were checked, water's binding among O on Ru and CO's barrier to burning among O on Rh (with 0.44 of a layer, against the measured 0.5), and the mean absolute error was 0.18 eV (20% of the mean size) in rev-vdW-DF2, 0.33 (37%) in r²SCAN+rVV10, 0.18 (21%) in optB88-vdW and 0.27 (30%) in RPBE. These are too few for a pass.", "A lower arrangement may exist. A fragment that is no step's reactant has seldom had such a start.", "Of 161 random states and tops on covered faces, a search twice as long from another seed found one lower by over 0.1 eV for 29 (18%), by 1.12 eV at most, and only a higher one for 25. It found one for 1 of the 2 that had none.", "In 14 random cases with no spin in the narrower cells, VASP's r²SCAN+rVV10 gave the saddles' heights over their two ends within 0.008 eV of this program's on average (1.0% of their mean size), and 0.04 eV at worst."], "search": "The learned potential PET-MAD relaxed 56 starts, and then 32 changes to the lowest. The starts brought the free molecule down onto the layer or into a hole in it, or took its poses from the clean face, so a lower form may lie behind a barrier. Some were set aside, as it broke up (8 starts). Another learned potential relaxed the lowest again. DFT relaxed 6 of the proposed structures.", "reaction": "SiHCl3(g) → SiHCl3*", "its_energy_eV": {"covered": {"rev-vdW-DF2": -0.6, "r²SCAN+rVV10": -0.79, "optB88-vdW": -0.69, "RPBE": 0.82, "range": "1.61 eV, 222% of their mean size (0.19 eV without RPBE)", "signs": "differ, but only by RPBE's"}, "clean": {"rev-vdW-DF2": -1.57, "r²SCAN+rVV10": -1.81, "optB88-vdW": -1.52, "RPBE": -0.62}}, "rise_from_the_clean_face_eV": {"rev-vdW-DF2": 0.97, "r²SCAN+rVV10": 1.02, "optB88-vdW": 0.82, "RPBE": 1.44, "range": "0.62 eV, 58% of their mean size (0.20 eV without RPBE)", "signs": "agree"}, "entrance": "PET-MAD pressed the molecule through the layer onto the slab and lifted it off in several ways, and DFT relaxed only the highest point of the lowest one or two, with the height of its centre held and springs that keep its bonds from stretching far, which can raise it. A point whose layer then moved by over 0.8 Å is passed over, so the easiest way in may be lower. It lay 5.5 Å from the slab, and at -0.13 eV against the free molecule in rev-vdW-DF2. So no clear barrier over the gas was seen, but the potential may hide one further in. The layer moved by up to 0.3 Å in that relaxation, so a point further in may lie higher.", "in_rev-vdW-DF2": {"bonded": "Si to 1 Ni; H to 1 Ni", "bonded_on_the_clean_face": "Cl to 1 Ni; Si to 1 Ni; H to 1 Ni", "bonds_to_the_slab_Å": {"Si2–Ni(s)": [2.26], "H3–Ni(s)": [1.5]}, "own_bonds_Å": {"Cl1–Si2": 2.07, "Si2–H3": 1.81, "Si2–Cl4": 2.07, "Si2–Cl5": 2.1}, "bader_charge_e": -0.13, "bader_charges_e": {"Cl1": -0.72, "Si2": 2.27, "H3": -0.25, "Cl4": -0.71, "Cl5": -0.72}, "work_function_eV": {"the_layer_alone": 5.7, "with_it": 5.95}, "wavenumbers_cm-1": "33 52 71 98 108 121 180 189 268 442 451 494 535 811 1829", "to_the_nearest_spectators_Å": ["Cl5–C(l) 3.13", "Cl1–C(l) 3.21", "Cl1–O(l) 3.32"], "structure_Å": "Cl1 0.00 0.00 2.80; Si2 1.87 -0.52 2.08; H3 2.09 1.08 1.27; Cl4 3.27 -0.05 3.53; Cl5 1.74 -2.61 2.20; Ni(s) 2.40 0.28 0.03; C(l) 2.42 -5.54 1.35; C(l) -0.70 2.94 1.71; O(l) -3.31 0.20 2.52"}, "doubts": ["Some of these results are doubtful; see the notes after them."], "notes_on_the_results": {"doubts": ["On PET-MAD 8 of 56 starts of SiHCl3* broke up, so it may split where it reaches the slab, as most of those starts put it in a ready hole in the layer. Its state is only the lowest that stayed whole.", "In rev-vdW-DF2 3 of 5 starts of SiHCl3* on the clean face didn't stay as they were. The lowest of those became SiCl3* + H*, 0.17 eV below the given state, which may be short-lived.", "On PET-MAD 28 of 112 starts of SiHCl3* on the clean face broke up, so it may split as it lands. Its state is only the lowest that stayed whole."]}, "run_times": ["a search for a fragment's layers with the learned potential PET-MAD (112 atoms): 4,357 s on 16 vCPUs (AMD EPYC).", "anneals by molecular dynamics, and relaxations with a learned potential, and not DFT (84 atoms): 110 s on one shared H100.", "relaxations with a learned potential, and not DFT, 2 runs (84 to 89 atoms): 2 s each on one shared H100.", "rev-vdW-DF2 relaxation of a slab in our DFT code, 11 runs (84 to 89 atoms): 111 to 486 s each on 16 vCPUs (AMD EPYC, Intel Xeon).", "rev-vdW-DF2 single point on a slab in our DFT code, with a search for lower electronic states, 8 runs (84 to 89 atoms): 28 to 976 s each on 16 vCPUs (AMD EPYC, Intel Xeon).", "a search for a fragment's poses with the learned potential PET-MAD (77 atoms): 508 s on 16 vCPUs (AMD EPYC).", "a search for a fragment's poses among spectators with the learned potential PET-MAD (89 atoms): 879 s on 16 vCPUs (Intel Xeon).", "r²SCAN+rVV10 single point on a slab in our DFT code, with a search for lower electronic states, 4 runs (84 to 89 atoms): 146 to 585 s each on 16 vCPUs (AMD EPYC, Intel Xeon).", "optB88-vdW single point on a slab in our DFT code, with a search for lower electronic states, 4 runs (84 to 89 atoms): 74 to 193 s each on 16 vCPUs (Intel Xeon).", "RPBE single point on a slab in our DFT code, with a search for lower electronic states, 4 runs (84 to 89 atoms): 32 to 131 s each on 16 vCPUs (AMD EPYC, Intel Xeon).", "rev-vdW-DF2 force constants of an adsorbate by finite differences in our DFT code (89 atoms): 558 s on 16 vCPUs (Intel Xeon).", "rev-vdW-DF2 relaxation with a molecule's height held in our DFT code, with the learned potential PET-MAD choosing the steps (89 atoms): 87 s on 16 vCPUs (AMD EPYC)."]}